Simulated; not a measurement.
{"formula": "Ba8Rh3S", "space_group": "R-3m", "property": "magnetic moments under pressure", "method": {"name": "r²SCAN+rVV10, from cells of slightly less and more volume with the shape and atoms relaxed, at 0 K", "program": "dft", "known_error": "In our tests of r²SCAN on three strongly magnetic metals, the net moment's fall with pressure was within 12% of the measured one in two of them, but three times too small in YFe₂, and in 29 crystals whose d ln m/d ln V was 1 or more, another meta-GGA found no magnetic order in half, and typically differed by a factor of two in the rest."}, "notes": ["Its molecules, chains or layers are only weakly bound to one another, so the modulus, and any slope per GPa, is rough.", "The remaining notes are on the crystal's structure and ground state.", "r²SCAN+rVV10 can give a metal moments that are too large, or that the real one lacks, and can choose the wrong order."], "caution": "Some of these results are doubtful; see the notes after them.", "structure": {"cell": {"a": 9.02, "c": 21.919}, "sites": [["Ba", "6c", 0, 0, 0.2443], ["Ba", "18h", 0.1616, 0.8384, 0.0938], ["Rh", "9d", 0.5, 0, 0.5], ["S", "3b", 0, 0, 0.5]], "relaxed_in": "r²SCAN+rVV10", "starting_structure": "a calculated one from the Alexandria database"}, "values": {"log_moment_slope_with_log_volume": null, "hydrostatic_bulk_modulus_GPa": 11.1}, "ground_state": {"method": "r²SCAN+rVV10", "program": "dft", "energy_above_hull_meV_per_atom": 39, "magnetic_order": "ferromagnetic", "kind_of_order_is_decided_in_this_method": false}, "notes_on_the_results": {"notes": ["With 2% less and more volume (steps of 0.02 in ln V), and the shape and atoms relaxed, in the same magnetic order, the pressure changes by +0.23 and −0.21 GPa, which is a bulk modulus of 11.1 GPa. Each 1% of volume changes a by 0.13% and c by 0.75%.", "The integral of the spin density's size, which is 0.18 μB per atom, changes by +1.59% when squeezed and by −2.74% when stretched. Those make no single slope, as where the spin state changes. The squeezed side alone gives a d ln m/d ln V of −0.80 and the stretched side −1.37, and neither counts as a result."]}, "run_times": {"this_property": ["r²SCAN+rVV10 relaxation in a fixed cell, 5 runs (12 atoms, 6×6×6 k-mesh, spin-polarised): from 26 s (2 steps) to 83 s (4 steps) on 16 vCPUs, summing to 3.9 min."]}}